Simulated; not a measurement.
{"series": "H that leaves one passivated site, to end in a back bond (at H164, a dangling bond on Si, backed by three C) in a stack of SiO₂ on 4H-SiC(11-20), by the charge", "what_changes": "the charge", "about": "These values are gathered from the members' own records, and the series may have further members that aren't given here. A pair of members is compared in the methods that have both. The methods disagree on it if two put it in opposite orders, each by more than any stated margin, and it's otherwise too close to tell if one is within that margin. Signs are counted likewise. A percentage is null where the mean size is within the margin. Agreement between methods doesn't show that they're right.", "quantities": [{"quantity": "the reverse barrier, in eV", "methods_and_checks": [{"for": ["−1"], "about": "Plane-wave PAW DFT, with waves that fade out about a cutoff of 510 eV and end at 561, the one k-point (¼, ¼, ¼) and 0.01 eV of Gaussian smearing. A learned potential proposed each route, and r²SCAN and HSE06 each relaxed its ends and its elastic band, unless a member's note says otherwise. The other hybrids are single points on HSE06's path, and the other functionals on r²SCAN's. Each member has its own lowest route, so the partner atoms can differ, as well as what the series changes. A route has a start and an end. Each is this route's own local minimum, with the reactants or the products side by side, and their lowest form can lie well under it. Against 10 measured activation energies of H₂'s reaction with dangling bonds and of the H's loss, with zero-point terms, HSE06 was 0.35 eV off on average (16% of their size). That missed our marks, but beat predicting no change between like cases. The others' mean misses were: HISS 0.36 eV (17%), r²SCAN 0.39 eV (18%). At the Si and Ge of a channel, its barriers counted from H₂ in the gas were on average 0.33 eV too low (21%), and its energies to free an H atom 0.48 eV too high (18%). Some of the measured barriers count from H₂ dissolved in the oxide, which could move that first error by 0.1 eV (6%) either way. Those are all in Si, SiGe, SiC or SiO₂, and no other material's, passivant's or step's energy was checked. "}, {"for": ["no added charge"], "about": "Plane-wave PAW DFT, with waves that fade out about a cutoff of 510 eV and end at 561, the one k-point (¼, ¼, ¼) and 0.01 eV of Gaussian smearing. A learned potential proposed each route, and r²SCAN and HSE06 each relaxed its ends and its elastic band, unless a member's note says otherwise. The other hybrids are single points on HSE06's path, and the other functionals on r²SCAN's. Each member has its own lowest route, so the partner atoms can differ, as well as what the series changes. A route has a start and an end. Each is this route's own local minimum, with the reactants or the products side by side, and their lowest form can lie well under it. Against 10 measured activation energies of H₂'s reaction with dangling bonds and of the H's loss, with zero-point terms, HSE06 was 0.35 eV off on average (16% of their size). That missed our marks, but beat predicting no change between like cases. The others' mean misses were: HISS 0.36 eV (17%), r²SCAN 0.39 eV (18%). At the Si and Ge of a channel, its barriers counted from H₂ in the gas were on average 0.33 eV too low (21%), and its energies to free an H atom 0.48 eV too high (18%). Some of the measured barriers count from H₂ dissolved in the oxide, which could move that first error by 0.1 eV (6%) either way. Those are all in Si, SiGe, SiC or SiO₂, and no other material's, passivant's or step's energy was checked."}], "members": [{"member": "−1", "note": "It breaks Si9–C16. It forms C16–H248.", "HSE06": 0.23, "HISS": 0.26, "r²SCAN": 0.17}, {"member": "no added charge", "note": "It breaks Si9–C10. It forms C10–H248. In r²SCAN the program warned that an end may lie above its minimum, which would make the barrier from it too low.", "HSE06": 0.21, "HISS": 0.26, "r²SCAN": 0.12, "RPBE": 0.18}], "agreement": {"margin": 0.05, "all methods": {"on_each_member's_sign": {"agree": 2, "disagree": 0}, "on_each_pair's_order": {"agree": 0, "disagree": 0, "too_close_to_tell": 1}}, "HISS against HSE06": {"on_each_member's_sign": {"agree": 2, "disagree": 0}, "on_each_pair's_order": {"agree": 0, "disagree": 0, "too_close_to_tell": 1}, "mean_difference": 0.04, "mean_absolute_difference_as_percent_of_the_mean_size": 18.2, "mean_absolute_difference_in_changes_between_members_as_percent_of_their_mean_size": null}, "r²SCAN against HSE06": {"on_each_member's_sign": {"agree": 2, "disagree": 0}, "on_each_pair's_order": {"agree": 0, "disagree": 0, "too_close_to_tell": 1}, "mean_difference": -0.075, "mean_absolute_difference_as_percent_of_the_mean_size": 34.1, "mean_absolute_difference_in_changes_between_members_as_percent_of_their_mean_size": null}}}, {"quantity": "the top's height over the separated reactants, with the site neutral, any molecule in the gas and any carrier at the band edge of 4H-SiC, in eV", "methods_and_checks": [{"for": ["−1"], "about": "Plane-wave PAW DFT, with waves that fade out about a cutoff of 510 eV and end at 561, the one k-point (¼, ¼, ¼) and 0.01 eV of Gaussian smearing. A learned potential proposed each route, and r²SCAN and HSE06 each relaxed its ends and its elastic band, unless a member's note says otherwise. The other hybrids are single points on HSE06's path, and the other functionals on r²SCAN's. Each member has its own lowest route, so the partner atoms can differ, as well as what the series changes. A route has a start and an end. Each is this route's own local minimum, with the reactants or the products side by side, and their lowest form can lie well under it. Against 10 measured activation energies of H₂'s reaction with dangling bonds and of the H's loss, with zero-point terms, HSE06 was 0.35 eV off on average (16% of their size). That missed our marks, but beat predicting no change between like cases. The others' mean misses were: HISS 0.36 eV (17%), r²SCAN 0.39 eV (18%). At the Si and Ge of a channel, its barriers counted from H₂ in the gas were on average 0.33 eV too low (21%), and its energies to free an H atom 0.48 eV too high (18%). Some of the measured barriers count from H₂ dissolved in the oxide, which could move that first error by 0.1 eV (6%) either way. Those are all in Si, SiGe, SiC or SiO₂, and no other material's, passivant's or step's energy was checked. "}, {"for": ["no added charge"], "about": "Plane-wave PAW DFT, with waves that fade out about a cutoff of 510 eV and end at 561, the one k-point (¼, ¼, ¼) and 0.01 eV of Gaussian smearing. A learned potential proposed each route, and r²SCAN and HSE06 each relaxed its ends and its elastic band, unless a member's note says otherwise. The other hybrids are single points on HSE06's path, and the other functionals on r²SCAN's. Each member has its own lowest route, so the partner atoms can differ, as well as what the series changes. A route has a start and an end. Each is this route's own local minimum, with the reactants or the products side by side, and their lowest form can lie well under it. Against 10 measured activation energies of H₂'s reaction with dangling bonds and of the H's loss, with zero-point terms, HSE06 was 0.35 eV off on average (16% of their size). That missed our marks, but beat predicting no change between like cases. The others' mean misses were: HISS 0.36 eV (17%), r²SCAN 0.39 eV (18%). At the Si and Ge of a channel, its barriers counted from H₂ in the gas were on average 0.33 eV too low (21%), and its energies to free an H atom 0.48 eV too high (18%). Some of the measured barriers count from H₂ dissolved in the oxide, which could move that first error by 0.1 eV (6%) either way. Those are all in Si, SiGe, SiC or SiO₂, and no other material's, passivant's or step's energy was checked."}], "members": [{"member": "−1", "note": "It breaks Si9–C16. It forms C16–H248.", "HSE06": 3.7, "HISS": 3.85, "r²SCAN": 3.71}, {"member": "no added charge", "note": "It breaks Si9–C10. It forms C10–H248. In r²SCAN the program warned that an end may lie above its minimum, which would make the barrier from it too low.", "HSE06": 3.43, "HISS": 3.69, "r²SCAN": 3.4, "RPBE": 3.2}], "agreement": {"margin": 0.05, "all methods": {"on_each_member's_sign": {"agree": 2, "disagree": 0}, "on_each_pair's_order": {"agree": 1, "disagree": 0}}, "HISS against HSE06": {"on_each_member's_sign": {"agree": 2, "disagree": 0}, "on_each_pair's_order": {"agree": 1, "disagree": 0}, "mean_difference": 0.205, "mean_absolute_difference_as_percent_of_the_mean_size": 5.8, "mean_absolute_difference_in_changes_between_members_as_percent_of_their_mean_size": 40.7}, "r²SCAN against HSE06": {"on_each_member's_sign": {"agree": 2, "disagree": 0}, "on_each_pair's_order": {"agree": 1, "disagree": 0}, "mean_difference": -0.01, "mean_absolute_difference_as_percent_of_the_mean_size": 0.6, "mean_absolute_difference_in_changes_between_members_as_percent_of_their_mean_size": 14.8}}}]}